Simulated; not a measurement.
{"formula": "CoPd3", "space_group": "I4/mmm", "property": "orbital make-up of the electronic states", "method": {"name": "r²SCAN, with Löwdin's projections of the states", "program": "our DFT code", "known_error": "In our tests on 61 crystals, our DFT code and VASP agreed within 0.05 eV on a centre and 1 point on a share nine times in ten, but another choice of orbitals often changes a share by 10 to 60% of itself, and typically moves a centre by 0.1 eV, or by 0.3 for an early metal's d and 0.7 for a metal's p."}, "notes": ["Our DFT code projects the states on free atoms' orbitals, made orthogonal by Löwdin's method, and our own script averages over energy, so counts and shares are approximate.", "A shell's centre is the mean energy of the middle 80% of its filled states, over all its element's atoms, and its marks are the means around their 10% and 90% points. Its count includes its share of the bonds, so a formally empty shell has one too.", "Energies are from the Fermi level, and states are counted down to −12 eV. A shell may have gaps between its marks, so its centre is a mean and needn't be a level. Weight in a distant band can pull a mark far out, and the centre too.", "Densities of states are of both spins, and are converged to about 5%, except beside narrow peaks and in dips. Those at the Fermi level are averaged over about 0.1 eV, so beside a steep edge they take in its tail.", "The rest of the states lies in shells that aren't named, such as most elements' outer s, or in no orbital, as between the atoms. Most metals' empty p shells aren't projected on, so their neighbours' counts and shares take in part of that weight.", "The remaining notes are on the crystal's structure and ground state.", "r²SCAN puts the magnetic metals Cr, Fe and Co too low in energy beside many of their compounds, so one that has been made can seem unstable, most of all where that element is among its competing phases.", "r²SCAN can give a metal moments that are too large, or that the real one lacks, and can choose the wrong order."], "caution": "The crystal's structure or ground state is in some doubt; see the notes after the results.", "structure": {"cell": {"a": 3.826, "c": 15.589}, "sites": [["Co", "4e", 0, 0, 0.1263], ["Pd", "4c", 0, 0.5, 0], ["Pd", "4d", 0, 0.5, 0.25], ["Pd", "4e", 0, 0, 0.3757]], "relaxed_in": "r²SCAN", "starting_structure": "a calculated one from the Alexandria database"}, "values": {"filled_shells": {"Co 3d": {"electrons_per_atom": 7.5, "centre_eV": -2.89, "lower_mark_eV": -4.9, "upper_mark_eV": -0.6}, "Pd 4d": {"electrons_per_atom": 9.3, "centre_eV": -2.83, "lower_mark_eV": -4.9, "upper_mark_eV": -0.8}}, "states_at_the_fermi_level_per_eV_per_atom": 0.94, "mean_states_per_eV_per_atom_in_ranges_from_the_fermi_level": {"−1.5 to 0 eV": 1.5, "−0.3 to 0 eV": 1.08, "0 to 0.3 eV": 0.69, "0 to 1.5 eV": 0.7}, "shares_at_the_fermi_level_percent": {"Pd 4d": 63, "Co 3d": 25, "the rest": 12}, "states_at_the_fermi_level_per_eV_per_atom_of_its_element": {"Co 3d": 0.94, "Pd 4d": 0.8}}, "ground_state": {"method": "r²SCAN", "program": "our DFT code", "energy_above_hull_meV_per_atom": 37, "magnetic_order": "ferromagnetic"}, "notes_on_the_results": {"notes": ["Within 1.5 eV of the Fermi level the density of states, per eV and atom and averaged over about 0.1 eV, is highest (1.98) at −1.45 eV. Within 1.5 eV of the Fermi level it is lowest (0.24) at the upper end of that range.", "The remaining notes are on the crystal's structure and ground state.", "Another structure of this formula, one from Alexandria in space group P4/mmm, lies 33 meV per atom below the crystal."]}, "run_times": {"this_property": ["Our DFT code, r²SCAN single point with density of states (8 atoms, 10×10×10 k-mesh, 18×18×18 k-mesh for the density of states, spin-polarised): 68 s on 16 vCPUs (AMD EPYC)."]}}